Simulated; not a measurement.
{"formula": "BiSbTe2", "space_group": "P3m1", "property": "plasma frequency and Fermi velocity", "method": {"name": "r²SCAN+rVV10", "program": "The DFT code and BoltzTraP2 26.3.1", "known_error": "In our tests on 28 metals, its plasma frequencies missed the measured ones by 13% in the median and were mostly too high, most of all in the magnets Fe and FeSn, at 1.7 and 2.6 times the measured."}, "caution": "Some of these results are doubtful; see the notes after them.", "structure": {"cell": {"a": 4.308, "c": 25.653}, "sites": [["Bi", "1a", 0, 0, 0], ["Bi", "1a", 0, 0, 0.2541], ["Bi", "1b", "1/3", "2/3", 0.5958], ["Sb", "1a", 0, 0, 0.4152], ["Sb", "1a", 0, 0, 0.8389], ["Sb", "1c", "2/3", "1/3", 0.6594], ["Te", "1b", "1/3", "2/3", 0.0686], ["Te", "1b", "1/3", "2/3", 0.3376], ["Te", "1b", "1/3", "2/3", 0.7734], ["Te", "1c", "2/3", "1/3", 0.1858], ["Te", "1c", "2/3", "1/3", 0.4812], ["Te", "1c", "2/3", "1/3", 0.9179]], "relaxed_in": "r²SCAN+rVV10", "starting_structure": "a calculated one from the Materials Project"}, "values": {"plasma_frequency_eV": null, "rms_fermi_velocity_1e5_m_per_s": null, "resistivity_times_mean_free_path_1e-16_ohm_m2": null}, "ground_state": {"method": "r²SCAN+rVV10", "program": "dft", "energy_above_hull_meV_per_atom": 51, "magnetic_order": "none"}, "notes_on_the_results": {"notes": ["BoltzTraP2 interpolated the bands from 3186 irreducible k-points. The sums over the Fermi surface are at 300 K, without spin–orbit coupling. The plasma frequency is Drude's, unscreened. All electrons are taken to have one mean free path λ, which isn't calculated. Correlations that make electrons heavier are left out. The figures below failed a check, so they are only a guide, and aren't given as values.", "The plasma frequency is 0.15 eV in the ab plane and 0.15 along c, with a root mean square of 0.15. The root-mean-square velocity is 2.82 × 10⁵ m/s.", "The resistivity times λ is 7400 × 10⁻¹⁶ Ω m² in the ab plane and 6100 along c, with a harmonic mean of 6900. A product of over 999 isn't given as a value, since it is only rough, and the k-mesh's noise can make it far too low.", "With under 0.02 states per eV and atom at the Fermi level the sums are unsure, since the k-meshes may miss or misjudge such small pockets of carriers. The valence and conduction bands overlap by next to nothing, if at all, so the number of carriers depends strongly on the temperature.", "A plasma frequency under 0.2 eV may be mostly the k-mesh's noise.", "The remaining notes are on the crystal's structure and ground state.", "The ground state's bands, in r²SCAN+rVV10, touch or overlap only slightly, and that functional can close a real gap.", "Spin–orbit coupling takes the ground state's density of states at the Fermi level from 0.01 to 0.05 per eV per atom."]}, "run_times": {"this_property": ["r²SCAN+rVV10 single point with band energies, 12 runs (12 atoms, 98 k-points): from 12 s (bands at 27 k-points) to 3.0 min (bands at 1,593 k-points) on 16 vCPUs (AMD EPYC), summing to 13 min.", "BoltzTraP2, band interpolation and Boltzmann transport, 5 runs (12 atoms): from 2 s (3 bands, 27 irreducible k-points) to 6 s (4 bands, 1,117 irreducible k-points) on 4 vCPUs (AMD EPYC), summing to 16 s.", "BoltzTraP2, band interpolation and Boltzmann transport (12 atoms, 4 bands, 3,186 irreducible k-points): 36 s on 32 vCPUs (Intel Xeon).", "Together these used 3.9 vCPU-hours."]}}